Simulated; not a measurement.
{"formula": "Fr2CuAsBr6", "space_group": "Fm-3m", "property": "electric field gradients and quadrupole couplings", "method": {"name": "r²SCAN+rVV10", "program": "dft", "known_error": "In our tests on 74 crystals, 83 quadrupole couplings of various elements lay typically 10% from the measured ones, and within 25% four times in five, though small ones can be far off."}, "notes": ["The gradients are for atoms at rest. Vzz is the tensor's principal value of largest size. A coupling is the size of eQVzz/h, for the isotope's tabulated quadrupole moment Q (Stone, IAEA, INDC(NDS)-0833, 2021).", "The values leave out spin–orbit coupling.", "The remaining notes are on the crystal's structure and ground state.", "Nearly all the compounds of Fr from which the hull is built are copies of like elements' compounds, so a missing competing phase is likelier than usual.", "r²SCAN binds monovalent Cu in halides too weakly against divalent Cu and the metal, by 0.3 to 0.5 eV for each Cu atom in our tests against measurement. So it makes the real CuCl, CuBr and CuI unstable, and halides with less Cu too stable.", "r²SCAN+rVV10 puts Cu's and Ag's filled d levels too high, so such a compound's gap is typically 1 to 2 eV too narrow, and can close."], "structure": {"cell": {"a": 10.67}, "sites": [["Fr", "8c", 0.25, 0.25, 0.25], ["Cu", "4a", 0, 0, 0], ["As", "4b", 0.5, 0.5, 0.5], ["Br", "24e", 0.2477, 0, 0]], "relaxed_in": "r²SCAN+rVV10", "starting_structure": "a guess, made by putting other elements into a known structure and scaling its cell"}, "values": {"sites": {"Fr": {"Vzz_1e21_V_per_m2": 0.0}, "Cu": {"Vzz_1e21_V_per_m2": 0.0}, "As": {"Vzz_1e21_V_per_m2": 0.0}, "Br": {"Vzz_1e21_V_per_m2": 39.6, "asymmetry": 0.0, "Vzz_axis": "along ⟨100⟩ (along its bonds to As and Cu)", "isotope": "79Br", "quadrupole_coupling_size_MHz": 296, "highest_NQR_line_MHz": 148}}}, "ground_state": {"method": "r²SCAN+rVV10", "program": "dft", "energy_above_hull_meV_per_atom": 28, "magnetic_order": "none"}, "notes_on_the_results": {"notes": ["Among the atoms of Br, Vzz lies along 3 different directions.", "By Löwdin's projections, Br's p orbital along the axis of Vzz holds 1.59 electrons, and the two across it 1.94 each on average. These counts move charge from anions to cations, so they compare only between sites with like neighbours, and to about 0.03 electron. In our tests such counts followed large changes of a gradient, but not always those of about 10%."]}, "run_times": {"this_property": ["r²SCAN+rVV10 single point with electric field gradients (10 atoms, 5×5×5 k-mesh): 32 s on 4 vCPUs (Intel Xeon).", "r²SCAN+rVV10 single point (10 atoms, 5×5×5 k-mesh): 39 s on 4 vCPUs (Intel Xeon).", "Together these used 4.7 vCPU-minutes."]}}